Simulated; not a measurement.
{"formula": "Cu2Zn0.75Co0.25GeS4", "space_group": "I-42m", "property": "random alloy", "of": {"alloy": "Cu2Zn1-xCoxGeS4", "x": 0.25}, "method": {"name": "r²SCAN on a special quasirandom cell of 128 atoms, at 0 K and without the entropy of mixing; the gap is HSE06's without spin–orbit coupling, from that cell's highest filled level to its lowest empty one", "program": "The DFT code, and icet 4.0 for the arrangement", "known_error": "We have no test on such alloys, and in our tests on seven alloys with a gap and no moments, whose interaction parameters were between 0 and 0.25 eV, those lay 0.03 eV from measured or fitted values on average, usually above."}, "notes": ["In our tests two codes' mixing energies differed by up to 1.3 meV per atom, which here would be 0.06 eV in the interaction parameter.", "Without a U, r²SCAN's gap in a compound with moments on an open d shell can be several times too narrow, or missing.", "r²SCAN can choose the wrong magnetic order for an end member, or give one to a crystal that really has none.", "The cell holds only 4 Co atoms, so it is a rough stand-in for a random alloy.", "The distances are means over each shared site's 4 nearest atoms."], "values": {"band_gap_eV": null, "mixing_energy_meV_per_atom": 0.1, "interaction_parameter_eV_per_shared_site": 0.003, "formation_energy_eV_per_atom": -0.535, "net_spin_moment_μB_per_atom": 0.0, "mean_sizes_of_spin_moments_in_atomic_spheres_μB": {"Co": 2.25}, "density_g_per_cm3": 4.42, "volume_Å3_per_atom": 18.41, "volume_above_vegards_law_percent": -0.1, "mean_nearest_neighbour_distances_Å": {"Zn–S": 2.35, "Co–S": 2.29}}, "structure": {"cell": {"a": 5.271, "c": 10.602}, "sites": [["Cu", "4d", 0, 0.5, 0.25], [{"Zn": 0.75, "Co": 0.25}, "2a", 0, 0, 0], ["Ge", "2b", 0, 0, 0.5], ["S", "8i", 0.2436, 0.2436, 0.3734]], "relaxed_in": "r²SCAN", "starting_structure": "one between the relaxed Cu2ZnGeS4 and Cu2CoGeS4, both begun in the structure of Cu2ZnGeS4, which is a calculated one from the Materials Project"}, "ground_state": {"method": "r²SCAN", "program": "dft", "energy_above_hull_meV_per_atom": 4}, "notes_on_the_results": {"notes": ["Its gap in HSE06 has no value. The magnetic cell is over our size limit for HSE06, of about 1370 valence electrons.", "Among measured and predicted phases the hull is of Cu2ZnGeS4 (I-4) and Cu2CoGeS4 (I-42m), and lies 4 meV per atom below the end members in this structure, from which the mixing energy is taken.", "The cell's spins were started in the antiferromagnetic order that was found for Cu2CoGeS4. No other start was tried, so a lower state may exist, and a real alloy's spins may be disordered. The mixing energy is taken from each end member's own lowest state, which for Cu2ZnGeS4 has no moments.", "The structure is the supercell's average, in Cu2ZnGeS4's symmetry, and the atoms lie up to 0.05 Å from its sites. A learned potential took the relaxation's first steps, and DFT finished it.", "The formation energy is relative to fcc Cu, hcp Zn, ferromagnetic fcc Co (lower in r²SCAN than its usual form), diamond Ge and orthorhombic S₈."]}, "run_times": {"this_property": ["r²SCAN single point, 3 runs (8 atoms): from 7 s (245 k-points) to 20 s (75 k-points, spin-polarised) on 4 vCPUs (Intel Xeon), summing to 35 s.", "r²SCAN relaxation (8 atoms, 147 k-points, 4 steps): 9 s on 4 vCPUs (Intel Xeon 6975P-C).", "r²SCAN single point with band energies, 2 runs (8 atoms, 147 k-points): 4 s (bands at 3 k-points) and 18 s (bands at 90 k-points) on 4 vCPUs (Intel Xeon 6975P-C).", "The learned potential PET-OMat, first guess at the structure, which DFT may not use (8 atoms): 9 s on 4 vCPUs (AMD EPYC).", "r²SCAN single point, 8 runs: from 7 s (8 atoms, 75 k-points, light settings) to 45 s (16 atoms, 64 k-points, spin-polarised, light settings) on 4 vCPUs (Intel Xeon), summing to 3.2 min.", "r²SCAN single point, 3 runs (spin-polarised): from 7 s (16 atoms, 64 k-points, light settings) to 16 min (128 atoms, 3×3×3 k-mesh) on 16 vCPUs, summing to 17 min.", "r²SCAN relaxation (8 atoms, 147 k-points, spin-polarised, 5 steps): 49 s on 4 vCPUs (Intel Xeon).", "r²SCAN relaxation (128 atoms, 8 k-points, spin-polarised, 4 steps): 9.6 min on 16 vCPUs (Intel Xeon).", "r²SCAN single point with band energies, 6 runs (spin-polarised): from 17 s (16 atoms, 144 k-points, bands at 32 k-points) to 84 min (128 atoms, 3×3×3 k-mesh, bands at 80 k-points) on 16 vCPUs, summing to 2.4 h.", "The learned potential PET-OMat, relaxations of the shaken end members, with the choice of their supercell (128 atoms): 44 s on 4 vCPUs (AMD EPYC).", "icet and the learned potential PET-OMat, search for a special quasirandom structure, and its relaxation to start DFT from (128 atoms): 39 s on 4 vCPUs (Intel Xeon).", "Together these used 45 vCPU-hours.", "Its runs, timed or not, include those on its pure end members."]}}